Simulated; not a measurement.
{"material": "Rh(001) on Ca-ended CaSnO₃(010) (orthorhombic perovskite structure)", "family": "metal films on oxides and halides", "design": {"metal": "Rh(001)", "substrate": "CaSnO3(010):Ca"}, "interface": "Rh(001) on Ca-ended CaSnO₃(010) (orthorhombic perovskite structure)", "metal_structure": "fcc", "model": "A clean film on a clean face, at 0 K. It is strained to a common cell with at least six of its atoms to a layer, and never to a smaller one or a multiple of that, even where the two lattices match, so it usually meets the face at many different sites. The work of adhesion is the work to part them, or twice the metal's surface energy if that is less. The contact angle follows from it by the Young–Dupré equation.", "method": "r²SCAN+rVV10 with PAW at 450 eV, in the DFT code. The learned potential PET-MAD searched for the face's reconstruction and the film's placing, and DFT relaxed the lowest that it found, with the ceramic's lower half held and the film's outer layers rigid. There is no dipole correction. Each material's crystal and surface energy, and an insulator's band edges, were calculated once beforehand, and aren't among this design's timed runs.", "check_against_measurements": {"summary": "The work of adhesion was compared with published wetting, mostly read at second hand (Harding 1970, Ogino 1973, Li 1992, Gladkikh 2015, and others). Nearly all is of liquid drops, whose works were divided by 0.78, the median ratio of the liquids' measured tensions to the calculated surface energies. On 46 pairs, changes were 0.73 J/m² off, against 0.84 for predicting none, but changes of substrate alone were no better than predicting none, and Fe, Co and Ni on silica came out about 1 J/m² too low. So the least change is supported only for a change of metal. A single contact angle, fitted to all pairs, does better, at 0.60. Pairs that reacted in the laboratory were left out, though some are allowed here, such as Ti on MgO. The angle was not scored, and the height and the barrier are unchecked. Three pairs that were found later, on Y₂O₃ and BaTiO₃, were missed by 0.4 to 0.6 J/m², and leave those figures nearly as they are. Only 16 of the listed crystals were compared, so the rest are unchecked, as are films of Sb, Bi and compounds.", "properties": {"work of adhesion": {"bar": "missed, with an error in a change of 0.73 J/m² where at most 0.45 was allowed, and 73% of signs right where 80% were needed", "least_change_taken_as_resolved": "0.8 J/m²"}}, "failed": {"a work of adhesion's change between two substrates": "an error in a change of 0.68 J/m², against a bar of 0.45 and 0.60 for predicting no change"}}, "warnings": ["This face's ending names its highest atoms, or an ionic crystal's highest cation, which needn't make up its whole outer plane.", "A barrier below about 1 eV may be no barrier at all, since r²SCAN's Fermi level stops near its own conduction edge, which lies up to 0.8 eV below HSE06's."], "work_of_adhesion_J_per_m2": 1.29, "work_to_part_J_per_m2": 1.29, "work_to_part_before_sides_relax_J_per_m2": 1.66, "work_to_part_by_PET_MAD_J_per_m2": 0.9, "given_back_as_sides_relax_J_per_m2": {"film": 0.27, "ceramic": 0.1}, "contact_angle_degrees": 126, "metal_surface_energy_J_per_m2": 3.08, "ceramic_surface_energy_mean_of_both_faces_J_per_m2": 1.57, "first_layer_above_highest_ceramic_atom_angstrom": 2.23, "first_layer_to_nearest_ceramic_atom": {"Rh–Ca": {"least_angstrom": 2.71, "mean_angstrom": 2.96, "film_atoms": 9, "film_atoms_near_the_least": 7, "near_means_within_angstrom": 0.35}, "Rh–O": {"least_angstrom": 2.13, "mean_angstrom": 2.78, "film_atoms": 9, "film_atoms_near_the_least": 4, "near_means_within_angstrom": 0.35}, "Rh–Sn": {"least_angstrom": 4.09, "mean_angstrom": 4.55, "film_atoms": 9, "film_atoms_near_the_least": 4, "near_means_within_angstrom": 0.35}}, "in_the_top_angstrom_of_a_cell_of_the_bare_face": "2 O and 2 Ca", "area_angstrom2": 62.3, "film_principal_strains": [-0.0021, -0.0325], "angle_as_laid_between_film_shortest_in_plane_bond_and_face_shortest_repeat_degrees": 45.9, "k_mesh": [3, 3, 1], "electron_barrier_with_HSE06_edges_eV": 0.8, "ceramic_HSE06_gap_on_its_mesh_eV": 4.28, "barrier_range_over_the_middle_atoms_eV": 0.34, "barrier_definition": "The bulk's HSE06 conduction edge, lined up on the electrostatic potential at the slab's middle atoms, less the slab's r²SCAN+rVV10 Fermi level. The range is the span of those atoms' line-ups. That span is between single sites of a thin, relaxed slab, and isn't the mean's error. In 173 test designs the innermost atoms alone moved the mean by at most about 0.25 eV.", "bulk_HSE06_and_r2SCAN_edges_seconds_on_16_CPUs": 194, "crystals": ["CaSnO₃ is indexed in Pnma, with a = 5.670 Å, b = 7.870 Å, c = 5.498 Å, as DFT relaxed it. It started from the Crystallography Open Database's entry 9015404, which PET-MAD relaxed first."], "structure_relaxed_by_PET_MAD": {"cell_angstrom": [[5.498, 5.67, 0.0], [-5.498, 5.67, 0.0], [0.0, 0.0, 33.268]], "elements": ["Ca", "Ca", "Ca", "Ca", "O", "O", "O", "O", "O", "O", "O", "O", "Sn", "Sn", "Sn", "Sn", "O", "O", "O", "O", "Ca", "Ca", "Ca", "Ca", "O", "O", "O", "O", "O", "O", "O", "O", "Sn", "Sn", "Sn", "Sn", "O", "O", "O", "O", "Ca", "Ca", "Ca", "Ca", "O", "O", "O", "O", "O", "O", "O", "O", "Sn", "Sn", "Sn", "Sn", "O", "O", "O", "O", "Ca", "Ca", "Ca", "Ca", "O", "O", "O", "O", "O", "O", "O", "O", "Sn", "Sn", "Sn", "Sn", "O", "O", "O", "O", "Rh", "Rh", "Rh", "Rh", "Rh", "Rh", "Rh", "Rh", "Rh", "Rh", "Rh", "Rh", "Rh", "Rh", "Rh", "Rh", "Rh", "Rh", "Rh", "Rh", "Rh", "Rh", "Rh", "Rh", "Rh", "Rh", "Rh", "Rh", "Rh", "Rh", "Rh", "Rh", "Rh", "Rh", "Rh", "Rh"], "positions_angstrom": [[-2.682, 5.364, 19.542], [2.791, 5.38, 19.547], [-0.092, 8.133, 19.573], [-0.001, 2.611, 19.458], [-2.183, 3.083, 19.75], [-2.407, 8.693, 19.792], [5.022, 6.008, 19.79], [-0.41, 5.745, 19.783], [1.66, 6.83, 18.189], [-3.804, 6.795, 18.115], [1.088, 9.652, 18.247], [1.09, 3.981, 18.04], [2.731, 8.509, 17.749], [2.739, 2.832, 17.74], [0.026, 11.346, 17.773], [0.022, 5.666, 17.726], [-1.695, 4.571, 17.355], [3.82, 4.571, 17.427], [-1.064, 1.73, 17.346], [-1.038, 7.411, 17.433], [2.836, 5.969, 15.743], [-2.707, 5.95, 15.719], [-0.046, 3.135, 15.722], [-0.072, 8.79, 15.727], [2.186, 8.294, 15.778], [2.231, 2.615, 15.763], [-4.962, 5.433, 15.785], [0.556, 5.489, 15.757], [-1.093, 1.673, 14.236], [-1.091, 7.346, 14.226], [-1.65, 4.506, 14.231], [3.841, 4.509, 14.236], [-5.506, 5.657, 13.775], [-0.003, 5.663, 13.766], [2.755, 8.493, 13.773], [2.758, 2.822, 13.766], [1.072, 9.618, 13.392], [1.072, 3.945, 13.393], [1.68, 6.786, 13.379], [-3.82, 6.777, 13.397], [-2.827, 5.364, 11.799], [2.671, 5.364, 11.799], [0.078, 8.199, 11.799], [0.078, 2.528, 11.799], [-2.176, 3.053, 11.799], [-2.176, 8.724, 11.799], [4.925, 5.888, 11.799], [-0.573, 5.888, 11.799], [1.653, 6.813, 10.271], [-3.844, 6.813, 10.271], [1.094, 9.648, 10.271], [1.094, 3.978, 10.271], [2.748, 8.496, 9.84], [-2.749, 8.496, 9.84], [-0.001, 11.331, 9.84], [-0.001, 5.661, 9.84], [-1.65, 4.507, 9.361], [3.848, 4.507, 9.361], [-1.101, 1.672, 9.36], [-1.101, 7.342, 9.36], [2.863, 5.959, 7.794], [-2.634, 5.959, 7.794], [-0.117, 3.124, 7.794], [-0.117, 8.794, 7.794], [2.163, 8.29, 7.878], [2.163, 2.62, 7.878], [-4.914, 5.455, 7.878], [0.584, 5.455, 7.878], [-1.174, 1.606, 6.255], [-1.174, 7.276, 6.255], [-1.578, 4.441, 6.255], [3.92, 4.441, 6.255], [-5.401, 5.699, 5.933], [0.097, 5.699, 5.933], [2.649, 8.534, 5.933], [2.649, 2.864, 5.933], [1.015, 9.614, 5.5], [1.015, 3.944, 5.5], [1.73, 6.779, 5.5], [-3.767, 6.779, 5.5], [1.837, 10.452, 22.186], [3.559, 8.571, 21.816], [0.045, 12.237, 21.832], [0.061, 8.578, 22.279], [1.855, 6.683, 22.145], [-1.756, 10.431, 22.191], [3.723, 12.362, 22.153], [5.558, 10.543, 21.766], [1.998, 14.235, 21.773], [1.83, 12.387, 23.894], [3.749, 10.437, 23.906], [5.56, 8.586, 23.594], [0.043, 10.487, 24.034], [1.935, 8.562, 23.997], [3.751, 6.712, 23.904], [-1.83, 8.56, 23.998], [0.043, 6.647, 23.997], [1.834, 4.764, 23.894], [1.879, 10.456, 25.874], [3.711, 8.566, 25.874], [0.046, 12.346, 25.874], [0.046, 8.566, 25.874], [1.879, 6.676, 25.874], [-1.786, 10.456, 25.874], [3.711, 12.346, 25.874], [5.544, 10.456, 25.874], [1.879, 14.236, 25.874], [1.879, 12.346, 27.768], [3.711, 10.456, 27.768], [5.544, 8.566, 27.768], [0.046, 10.456, 27.768], [1.879, 8.566, 27.768], [3.711, 6.676, 27.768], [-1.786, 8.566, 27.768], [0.046, 6.676, 27.768], [1.879, 4.786, 27.768]]}, "structure_relaxed_by_DFT": {"cell_angstrom": [[5.498, 5.67, 0.0], [-5.498, 5.67, 0.0], [0.0, 0.0, 33.268]], "elements": ["Ca", "Ca", "Ca", "Ca", "O", "O", "O", "O", "O", "O", "O", "O", "Sn", "Sn", "Sn", "Sn", "O", "O", "O", "O", "Ca", "Ca", "Ca", "Ca", "O", "O", "O", "O", "O", "O", "O", "O", "Sn", "Sn", "Sn", "Sn", "O", "O", "O", "O", "Ca", "Ca", "Ca", "Ca", "O", "O", "O", "O", "O", "O", "O", "O", "Sn", "Sn", "Sn", "Sn", "O", "O", "O", "O", "Ca", "Ca", "Ca", "Ca", "O", "O", "O", "O", "O", "O", "O", "O", "Sn", "Sn", "Sn", "Sn", "O", "O", "O", "O", "Rh", "Rh", "Rh", "Rh", "Rh", "Rh", "Rh", "Rh", "Rh", "Rh", "Rh", "Rh", "Rh", "Rh", "Rh", "Rh", "Rh", "Rh", "Rh", "Rh", "Rh", "Rh", "Rh", "Rh", "Rh", "Rh", "Rh", "Rh", "Rh", "Rh", "Rh", "Rh", "Rh", "Rh", "Rh", "Rh"], "positions_angstrom": [[-2.711, 5.338, 19.513], [2.764, 5.368, 19.524], [-0.108, 8.136, 19.528], [0.008, 2.59, 19.449], [-2.174, 3.075, 19.678], [-2.424, 8.693, 19.73], [4.99, 5.996, 19.724], [-0.45, 5.753, 19.724], [1.651, 6.81, 18.132], [-3.811, 6.774, 18.064], [1.067, 9.631, 18.175], [1.057, 3.958, 17.985], [2.731, 8.497, 17.725], [2.722, 2.824, 17.711], [0.005, 11.34, 17.75], [-0.001, 5.656, 17.702], [-1.7, 4.552, 17.287], [3.814, 4.549, 17.364], [-1.086, 1.705, 17.273], [-1.066, 7.393, 17.367], [2.829, 5.978, 15.741], [-2.712, 5.962, 15.716], [-0.064, 3.147, 15.719], [-0.08, 8.803, 15.736], [2.171, 8.29, 15.747], [2.206, 2.612, 15.732], [-4.963, 5.431, 15.755], [0.555, 5.485, 15.73], [-1.09, 1.69, 14.204], [-1.087, 7.364, 14.201], [-1.665, 4.525, 14.2], [3.827, 4.526, 14.208], [-5.507, 5.663, 13.772], [-0.004, 5.671, 13.764], [2.747, 8.501, 13.77], [2.751, 2.83, 13.762], [1.075, 9.634, 13.357], [1.074, 3.96, 13.36], [1.668, 6.801, 13.347], [-3.83, 6.792, 13.365], [-2.827, 5.364, 11.799], [2.671, 5.364, 11.799], [0.078, 8.199, 11.799], [0.078, 2.528, 11.799], [-2.176, 3.053, 11.799], [-2.176, 8.724, 11.799], [4.925, 5.888, 11.799], [-0.573, 5.888, 11.799], [1.653, 6.813, 10.271], [-3.844, 6.813, 10.271], [1.094, 9.648, 10.271], [1.094, 3.978, 10.271], [2.748, 8.496, 9.84], [-2.749, 8.496, 9.84], [-0.001, 11.331, 9.84], [-0.001, 5.661, 9.84], [-1.65, 4.507, 9.361], [3.848, 4.507, 9.361], [-1.101, 1.672, 9.36], [-1.101, 7.342, 9.36], [2.863, 5.959, 7.794], [-2.634, 5.959, 7.794], [-0.117, 3.124, 7.794], [-0.117, 8.794, 7.794], [2.163, 8.29, 7.878], [2.163, 2.62, 7.878], [-4.914, 5.455, 7.878], [0.584, 5.455, 7.878], [-1.174, 1.606, 6.255], [-1.174, 7.276, 6.255], [-1.578, 4.441, 6.255], [3.92, 4.441, 6.255], [-5.401, 5.699, 5.933], [0.097, 5.699, 5.933], [2.649, 8.534, 5.933], [2.649, 2.864, 5.933], [1.015, 9.614, 5.5], [1.015, 3.944, 5.5], [1.73, 6.779, 5.5], [-3.767, 6.779, 5.5], [1.85, 10.444, 22.132], [3.597, 8.577, 21.788], [0.069, 12.254, 21.803], [0.073, 8.577, 22.192], [1.864, 6.693, 22.087], [-1.739, 10.428, 22.127], [3.742, 12.368, 22.083], [5.586, 10.518, 21.716], [1.973, 14.232, 21.744], [1.85, 12.382, 23.836], [3.753, 10.447, 23.851], [5.561, 8.588, 23.666], [0.056, 10.486, 23.971], [1.943, 8.565, 23.934], [3.752, 6.707, 23.85], [-1.812, 8.563, 23.932], [0.056, 6.651, 23.934], [1.85, 4.774, 23.832], [1.891, 10.461, 25.814], [3.724, 8.571, 25.814], [0.059, 12.351, 25.814], [0.059, 8.571, 25.814], [1.891, 6.681, 25.814], [-1.774, 10.461, 25.814], [3.724, 12.351, 25.814], [5.556, 10.461, 25.814], [1.891, 14.241, 25.814], [1.891, 12.351, 27.708], [3.724, 10.461, 27.708], [5.556, 8.571, 27.708], [0.059, 10.461, 27.708], [1.891, 8.571, 27.708], [3.724, 6.681, 27.708], [-1.774, 8.571, 27.708], [0.059, 6.681, 27.708], [1.891, 4.79, 27.708]]}, "run_times": ["search of a film's placings with PET-MAD (116 atoms): 118 s on 16 vCPUs (AMD EPYC).", "r²SCAN+rVV10 relaxation of a slab, 5 runs (36 to 116 atoms): 36 to 279 s each on 16 vCPUs (AMD EPYC, Intel Xeon).", "r²SCAN+rVV10 levels of a slab (116 atoms): 100 s on 16 vCPUs (AMD EPYC)."]}